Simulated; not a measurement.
{"material": "amorphous B₄₃N₂₉C₂₈ at 3.231 g/cm³", "nominal_atomic_percent": {"B": 43.0, "C": 28.0, "N": 29.0}, "how_its_cells_were_made": "Learned potentials (NEPs) cooled 6 melts of about 100 atoms (starting temperature 4800 to 5900 K) at 12 to 51 K/ps, at the stated density. Of several coolings of each, the amorphous one of lowest energy was annealed by the learned potential PET-MAD. The amorphous ones were 5 from NEP89. VASP, in r²SCAN+rVV10 without spin, then relaxed each glass's atoms at 0 K. Springs hindered gas molecules from forming while it was hot. The density is an input. So fast a quench leaves far more dangling bonds than a real film has, and the composition may really crystallise or unmix.", "remarks": ["Some of these results are doubtful; see the notes after them."], "cells": 5, "density": {"method": "It's an input.", "g_per_cm3": 3.23}, "pressure": {"method": "The static pressure at that density, in r²SCAN+rVV10 by our DFT code.", "known_error": "It was within 1.5 GPa of VASP's in 19 films. It depends on the quench, and isn't a prediction of a deposited film's stress.", "caution": "Some of these results are doubtful; see the notes after them.", "gpa": 20.3, "notes_on_the_results": {"caution": ["At this density the quenched network is strongly compressed, so the values below aren't those of a film that is free of stress."]}}, "thermal_conductivity": {"method": "Calculated by the harmonic theory of Allen and Feldman, in r²SCAN+rVV10 without spin, by our plane-wave PAW DFT code. That relaxed each cell's atoms again at its volume, to 0.003 eV/Å, and found its force constants by perturbation theory, at 500 eV and the k-point (¼, ¼, ¼). They were interpolated to 4×4×4 wavevectors, with the long-ranged forces of the Born charges. Those forces are left out in cells 4 and 5, where the filled and empty levels at that k-point, which may be a defect's, lie within 0.5 eV, and the levels there are smeared by 0.05 eV. A mode's diffusivity sums its couplings to the others by the heat flux, and we gave that sum's delta function a Gaussian's standard deviation of 2.7 to 2.8 meV, which is four spacings of the lower half of the modes. The modes have Bose–Einstein statistics, and the structure is frozen at every temperature. Anharmonicity, the long free paths of sound waves, any electrons' heat and a film's interfaces are left out.", "known_error": "It failed its check, and can read far too low. For 17 films of silicon nitride, silicon and carbon at room temperature, it gave a median 0.7 of the measured value, and 0.4 to 1.0 for eight in ten. It told them apart no better than one constant does. Hydrogenated silicon came out at a third of the measured value, and a bulk diamond-like carbon at under a tenth. Three carbon films read 0.8 to 1.5 at room temperature, and 0.4 to 0.9 at 100 K.", "numerical_tests": "In tests on ten networks' cells, more k-points moved the value at 300 K by 1% or less, and the Born charges' forces by up to 3%. Twice the atoms raised silicon's by 11%. VASP's force constants, with our own sum, agreed within about 1% in one cell.", "cautions": ["Some of these results are doubtful; see the notes after them."], "at_300_k_w_per_m_k": 2.36, "its_standard_error_over_the_cells": 0.04, "by_cell_at_300_k_w_per_m_k": {"1": 2.25, "2": 2.44, "3": 2.39, "4": 2.4, "5": 2.3}, "thermal_diffusivity_at_300_k_mm2_per_s": 0.976, "by_temperature_w_per_m_k": {"100 K": 0.495, "150 K": 0.986, "200 K": 1.5, "250 K": 1.96, "300 K": 2.36, "400 K": 2.94, "500 K": 3.32, "600 K": 3.58}, "notes_on_the_results": {"cautions": ["In every cell, halving or doubling the Gaussian changes the value at 300 K by 14 to 16%.", "In every cell, halving or doubling the Gaussian changes the value at 100 K by 43 to 49%."]}}, "minimum_thermal_conductivity": {"method": "Cahill and Pohl's formula, for comparison, with the speeds of sound from Voigt's averages of VASP's r²SCAN+rVV10 elastic constants. For those a learned potential proposed how the ions follow a strain.", "known_error": "For 17 films, the value at 300 K was a median 0.75 of the measured one, and 0.55 to 1.5 for eight in ten. It told them apart no better than one constant does.", "longitudinal_and_transverse_speeds_km_per_s": [15.0, 9.09], "at_300_k_w_per_m_k": 1.9, "at_high_temperature_w_per_m_k": 5.5}, "thermodynamics": {"method": "Our harmonic sums over the same r²SCAN+rVV10 modes of our DFT code, at constant volume.", "known_error": "They weren't checked against measurements. They leave out anharmonicity, expansion, the glass transition and the configurational entropy.", "heat_capacity_j_per_g_k": {"100 K": 0.069, "150 K": 0.198, "200 K": 0.371, "250 K": 0.561, "300 K": 0.747, "400 K": 1.07, "500 K": 1.31, "600 K": 1.48}, "vibrational_entropy_at_300_k_j_per_k_and_mole_of_atoms": 4.52, "zero_point_energy_mev_per_atom": 154.0}, "vibrations": {"method": "Our sums over the same harmonic r²SCAN+rVV10 modes and Allen–Feldman diffusivities of our DFT code, with the cells pooled. A participation ratio is 1 where all atoms share a mode's energy equally.", "known_error": "They weren't checked against measurements. In four cells of various glasses, VASP's wavenumbers agreed within about 5 cm⁻¹ (root mean square). So small a cell describes the lowest band poorly, and overstates a localised mode's participation ratio.", "columns": ["per cent of the modes", "their mean diffusivity in mm²/s", "per cent of the conductivity at 300 K", "their mean participation ratio at Γ", "per cent of the infrared intensity at Γ, by the Born charges of cells 1, 2 and 3"], "by_wavenumber_per_cm": {"0 to 100": [0.1, 8.499, 2.0, null, 0.0], "100 to 200": [0.8, 4.69, 10.3, 0.08, 3.7], "200 to 300": [2.8, 2.124, 14.8, 0.36, 1.4], "300 to 400": [5.3, 1.253, 15.0, 0.46, 2.1], "400 to 500": [7.8, 0.994, 15.2, 0.5, 3.0], "500 to 600": [9.4, 0.91, 14.0, 0.54, 2.8], "600 to 700": [10.2, 0.835, 11.4, 0.54, 4.3], "700 to 800": [10.4, 0.718, 8.0, 0.51, 5.0], "800 to 900": [10.0, 0.527, 4.4, 0.47, 10.0], "900 to 1000": [10.3, 0.382, 2.5, 0.43, 11.6], "1000 to 1100": [10.4, 0.282, 1.4, 0.41, 15.1], "1100 to 1200": [9.4, 0.211, 0.7, 0.34, 17.5], "1200 to 1300": [6.9, 0.136, 0.2, 0.24, 12.6], "1300 to 1400": [3.5, 0.062, 0.0, 0.12, 5.3], "1400 to 1500": [2.1, 0.038, 0.0, 0.06, 5.6], "1500 to 1600": [0.3, 0.007, 0.0, 0.03, 0.1], "1600 to 1700": [0.1, 0.002, 0.0, 0.02, 0.1]}}, "dielectric_response": {"method": "Perturbation theory in r²SCAN+rVV10 by our DFT code, on a shifted 2×2×2 mesh, with the ions' part from the harmonic modes at Γ. One soft mode can dominate that part in a cell, so these are medians over cells 1, 2 and 3.", "known_error": "These weren't checked against measurements, and defect levels in a quenched cell's gap can inflate them. In 16 cells the electronic constant was a median 7% above that of a method in VASP, and the static one 11%.", "electronic_dielectric_constant": 7.22, "static_dielectric_constant": 11.3, "mean_born_charges_e": {"B": 1.8, "C": -0.6, "N": -2.08}}, "notes_on_the_results": {"remarks": ["1 of the 6 melts ended with crystallites or stacked layers, and is left out."]}, "run_times": ["r²SCAN+rVV10 relaxation, perturbation theory with a field and Allen–Feldman sums in our DFT code, 3 runs (100 atoms): 338 to 349 s each on 16 vCPUs (AMD EPYC).", "r²SCAN+rVV10 relaxation, perturbation theory and Allen–Feldman sums in our DFT code, 2 runs (100 atoms): 271 to 272 s each on 16 vCPUs (AMD EPYC)."]}